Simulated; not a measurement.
{"formula": "Ba6Al4(B6O13)(B6O14)(BO3)2", "space_group": "P-1", "property": "relaxed structure and ground state", "method": {"name": "SCAN", "program": "VASP 6.6.1", "in_general": "The crystal is relaxed with density functional theory in VASP, a plane-wave PAW code, using SCAN, a meta-GGA functional, with spin. DFT starts from a learned potential's guess (PET-MAD or PET-OMat) where that lies near the starting structure, and from the starting structure too where the guess goes far. A few collinear magnetic orders are tried wherever a moment survives, and the relaxation keeps the starting symmetry unless such an order lowers it. All this is at 0 K, for perfectly ordered crystals, without zero-point energy, spin–orbit coupling, a Hubbard U or long-range dispersion forces. VASP gives the energies, forces and stresses, and our own optimiser moves the atoms and the cell, with the stress corrected for the finite cutoff."}, "structure": {"cell": {"a": 7.012, "b": 13.888, "c": 14.724, "alpha": 86.49, "beta": 89.04, "gamma": 83.45}, "sites": [["Ba", "2i", 0.0454, 0.1462, 0.2428], ["Ba", "2i", 0.0522, 0.6396, 0.2412], ["Ba", "2i", 0.2087, 0.9045, 0.4537], ["Ba", "2i", 0.217, 0.4083, 0.453], ["Ba", "2i", 0.4257, 0.8869, 0.1749], ["Ba", "2i", 0.4404, 0.3913, 0.1715], ["Al", "2i", 0.049, 0.5926, 0.9659], ["Al", "2i", 0.0633, 0.1787, 0.9578], ["Al", "2i", 0.2794, 0.6421, 0.6266], ["Al", "2i", 0.2892, 0.1411, 0.6275], ["B", "2i", -0.0046, 0.6095, 0.7702], ["B", "2i", 0.0117, 0.1155, 0.7738], ["B", "2i", 0.155, 0.6715, 0.4445], ["B", "2i", 0.1619, 0.1699, 0.4466], ["B", "2i", 0.2312, 0.3666, 0.9337], ["B", "2i", 0.2517, 0.8628, 0.9242], ["B", "2i", 0.4133, 0.4457, 0.6479], ["B", "2i", 0.4209, 0.1183, 0.0348], ["B", "2i", 0.4238, 0.6261, 0.035], ["B", "2i", 0.4273, 0.9447, 0.6479], ["B", "2i", 0.4277, 0.7241, 0.3392], ["B", "2i", 0.4309, 0.2273, 0.3388], ["B", "2i", 0.4743, 0.3726, 0.8034], ["B", "2i", 0.4988, 0.1264, 0.1996], ["O", "2i", 0.0483, 0.3652, 0.1412], ["O", "2i", 0.0452, 0.8439, 0.1432], ["O", "2i", 0.0677, 0.8575, 0.9467], ["O", "2i", 0.0688, 0.5942, 0.4246], ["O", "2i", 0.0809, 0.0923, 0.4228], ["O", "2i", 0.081, 0.303, 0.9652], ["O", "2i", 0.0916, 0.9487, 0.2611], ["O", "2i", 0.112, 0.4492, 0.2708], ["O", "2i", 0.1177, 0.461, 0.9502], ["O", "2i", 0.1416, 0.6547, 0.7263], ["O", "2i", 0.1673, 0.1523, 0.7312], ["O", "2i", 0.1654, 0.1975, 0.5349], ["O", "2i", 0.1718, 0.7019, 0.531], ["O", "2i", 0.2251, 0.7293, 0.3727], ["O", "2i", 0.235, 0.2311, 0.379], ["O", "2i", 0.2856, 0.6259, 0.9725], ["O", "2i", 0.2971, 0.1176, 0.9661], ["O", "2i", 0.292, 0.3501, 0.8418], ["O", "2i", 0.3073, 0.8606, 0.8352], ["O", "2i", 0.3405, 0.5223, 0.5927], ["O", "2i", 0.3517, 0.0212, 0.594], ["O", "2i", 0.3738, 0.1036, 0.1244], ["O", "2i", 0.3945, 0.5994, 0.1254], ["O", "2i", 0.3891, 0.8711, 0.9897], ["O", "2i", 0.3996, 0.3503, 0.9946], ["O", "2i", 0.4092, 0.2108, 0.2407], ["O", "2i", 0.4208, 0.7074, 0.2414], ["O", "2i", 0.4423, 0.8539, 0.6159], ["O", "2i", 0.4526, 0.357, 0.6119], ["O", "2i", 0.4451, 0.4586, 0.7378], ["O", "2i", 0.4875, 0.9583, 0.7345], ["O", "2i", 0.4932, 0.8165, 0.353], ["O", "2i", 0.498, 0.6813, 0.6516]], "relaxed_in": "SCAN", "starting_structure": "a measured one from the Crystallography Open Database", "before_relaxation": {"space_group": "P-1", "cell": {"a": 7.007, "b": 13.88, "c": 14.702, "alpha": 86.48, "beta": 88.99, "gamma": 83.46}, "sites": [["Ba", "2i", 0.0414, 0.1458, 0.2423], ["Ba", "2i", 0.0496, 0.6409, 0.242], ["Ba", "2i", 0.2122, 0.9055, 0.4539], ["Ba", "2i", 0.2159, 0.408, 0.4531], ["Ba", "2i", 0.428, 0.8879, 0.175], ["Ba", "2i", 0.4365, 0.3904, 0.172], ["Al", "2i", 0.0504, 0.5927, 0.965], ["Al", "2i", 0.0606, 0.1786, 0.9574], ["Al", "2i", 0.2824, 0.6418, 0.6267], ["Al", "2i", 0.2862, 0.1408, 0.6279], ["B", "2i", 0.0008, 0.6096, 0.7693], ["B", "2i", 0.009, 0.1146, 0.7731], ["B", "2i", 0.1579, 0.671, 0.4459], ["B", "2i", 0.1603, 0.1692, 0.4467], ["B", "2i", 0.2328, 0.3674, 0.932], ["B", "2i", 0.2532, 0.8631, 0.9257], ["B", "2i", 0.4165, 0.4451, 0.6478], ["B", "2i", 0.4184, 0.1189, 0.0344], ["B", "2i", 0.4239, 0.6253, 0.0346], ["B", "2i", 0.4251, 0.9444, 0.6487], ["B", "2i", 0.4297, 0.7249, 0.3384], ["B", "2i", 0.431, 0.2268, 0.3397], ["B", "2i", 0.4791, 0.3731, 0.8033], ["B", "2i", 0.4978, 0.1275, 0.1992], ["O", "2i", 0.0455, 0.3628, 0.1416], ["O", "2i", 0.0495, 0.8474, 0.1429], ["O", "2i", 0.0704, 0.8541, 0.9475], ["O", "2i", 0.0718, 0.5944, 0.4251], ["O", "2i", 0.0781, 0.0927, 0.4229], ["O", "2i", 0.0804, 0.3062, 0.963], ["O", "2i", 0.0959, 0.9496, 0.2626], ["O", "2i", 0.1057, 0.45, 0.2699], ["O", "2i", 0.1167, 0.4602, 0.9514], ["O", "2i", 0.1481, 0.6542, 0.7271], ["O", "2i", 0.1618, 0.1524, 0.731], ["O", "2i", 0.1637, 0.197, 0.5353], ["O", "2i", 0.1713, 0.7014, 0.5326], ["O", "2i", 0.2299, 0.7291, 0.3744], ["O", "2i", 0.2335, 0.2306, 0.3796], ["O", "2i", 0.2888, 0.6241, 0.9712], ["O", "2i", 0.2939, 0.117, 0.9666], ["O", "2i", 0.2939, 0.3541, 0.84], ["O", "2i", 0.3095, 0.8564, 0.8363], ["O", "2i", 0.3438, 0.5227, 0.5926], ["O", "2i", 0.3489, 0.0215, 0.5949], ["O", "2i", 0.373, 0.1035, 0.1245], ["O", "2i", 0.3898, 0.5997, 0.1251], ["O", "2i", 0.3916, 0.869, 0.9908], ["O", "2i", 0.3989, 0.3515, 0.9935], ["O", "2i", 0.407, 0.2103, 0.2415], ["O", "2i", 0.4196, 0.7079, 0.2417], ["O", "2i", 0.4431, 0.8547, 0.616], ["O", "2i", 0.448, 0.356, 0.6131], ["O", "2i", 0.4587, 0.4586, 0.7366], ["O", "2i", 0.4843, 0.9577, 0.7363], ["O", "2i", 0.4966, 0.8169, 0.3523], ["O", "2i", 0.4998, 0.6813, 0.6508]]}}, "values": {"volume_Å3_per_atom": 12.47, "density_g_per_cm3": 3.76, "formation_energy_eV_per_atom": -2.994, "band_gap_eV": 5.08, "least_direct_gap_eV": 5.08, "magnetic_order": "none"}, "measured": ["The calculation began from the structure of COD 1560698 (Chen et al., Journal of Solid State Chemistry, 2016, doi:10.1016/j.jssc.2016.10.014)."], "notes_on_the_results": {"notes": ["Relaxed Ba₆Al₄(B₆O₁₃)(B₆O₁₄)(BO₃)₂: space group P-1, 114 atoms in the primitive cell, 12.47 Å³ per atom, 3.76 g/cm³", "Neighbours: Ba1 and Ba2 have 9 O at 2.64 to 3.31 Å [1 more O at 3.44 to 3.51 Å]. Ba3 and Ba4 have 10 O at 2.67 to 3.41 Å [more O from 3.88 Å]. Ba5 has 9 O at 2.62 to 3.17 Å [1 more O at 3.66 Å]. Ba6 has 9 O (8 at 2.68 to 2.91 and 1 at 3.30 Å) [1 more O at 3.74 Å]. Al1 has 5 O at 1.77 to 1.95 Å. Al2, Al3 and Al4 have 4 O at 1.73 to 1.77 Å [AlO₄ tetrahedron, angles 103 to 117°]. B1, B2, B3, B4, B6, B7, B8, B9 and B10 have 3 O at 1.34 to 1.41 Å. B5, B11, B12, B13 and B14 have 4 O at 1.43 to 1.50 Å. O1, O20 and O21 have 1 B at 1.35 to 1.39 Å, 1 Al at 1.77 Å (B–O–Al 125 to 133°) and 2 Ba (1 at 2.86 to 2.96 and 1 at 3.31 to 3.41 Å). O2, O10, O11, O12 and O13 have 1 B at 1.38 to 1.41 Å, 1 Al at 1.73 to 1.75 Å (B–O–Al 130 to 137°) and 2 Ba at 2.85 to 3.30 Å. O3, O16 and O17 have 1 B at 1.34 to 1.35 Å, 1 Al at 1.75 to 1.78 Å (B–O–Al 127 to 139°) and 1 Ba at 2.82 to 2.92 Å. O4, O5, O7 and O8 have 1 B at 1.34 to 1.35 Å and 3 Ba at 2.64 to 2.97 Å. O6 has 1 B at 1.50 Å, 2 Al at 1.75 and 1.95 Å and 1 Ba at 3.22 Å. O9 has 1 B at 1.48 Å and 2 Al at 1.86 and 1.87 Å. O14, O15, O22, O23, O26 and O27 have 2 B at 1.36 to 1.50 Å (120 to 130° apart) and 2 Ba at 2.62 to 3.04 Å. O18, O19, O24, O25, O28, O29, O30 and O31 have 2 B at 1.36 to 1.49 Å (117 to 125° apart) and 1 Ba at 2.71 to 2.92 Å. O32 and O33 have 1 B at 1.43 to 1.44 Å, 1 Al at 1.73 to 1.74 Å (B–O–Al 136 to 137°) and 2 Ba at 2.69 to 2.77 Å. The shortest Al–Al distance is 2.86 Å, Ba–B 3.15 Å and Ba–Al 3.53 Å.", "Formation energy: −2.994 eV per atom, from bcc Ba (space group Im-3m), fcc Al (space group Fm-3m), α-rhombohedral B (space group R-3m) and O₂ molecules.", "Magnetism: no moments survive from a start with parallel spins.", "Band gap (SCAN): 5.08 eV, direct, at Γ."]}, "run_times": {"this_calculation": ["The learned potential PET-MAD, first guess at the structure, which DFT may not use (114 atoms): 1.8 min on 4 vCPUs (AMD EPYC).", "VASP, SCAN single point (114 atoms, 4 k-points, spin-polarised, light settings): 45 min on 16 vCPUs (AMD EPYC).", "VASP, SCAN single point (114 atoms, 16 k-points): 48 min on 32 vCPUs (Intel Xeon).", "The learned potential PET-OMat, finite-difference Hessian to precondition DFT's relaxation (114 atoms): 84 s on 4 vCPUs (AMD EPYC).", "VASP, SCAN relaxation (114 atoms, 4 k-points, 16 steps): 2.9 h on 32 vCPUs (Intel Xeon).", "VASP, SCAN single point with band energies (114 atoms, 8 k-points, bands at 49 k-points): 2.8 h on 32 vCPUs (AMD EPYC).", "Together these used 220 vCPU-hours."]}}